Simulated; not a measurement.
{"formula": "VBO3", "space_group": "R-3c", "property": "the band gap in LAK, TASK, mTASK or HLE17, semilocal stand-ins for a hybrid", "method": {"name": "a meta-GGA made for gaps, starting from the crystal as relaxed in r²SCAN+U (U = 1 eV on V)", "program": "VASP 6.6.1", "settings": {"functional": "LAK"}, "run_in": "LAK", "in_general": "Each meta-GGA is self-consistent on the ground state's structure and magnetic order, without spin–orbit coupling. Against measured gaps, our mean signed errors for s–p semiconductors and for insulators over 4.5 eV were: TASK +0.1 and −0.5 eV, mTASK +0.4 and +0.5, LAK −0.2 and −2.4, HLE17 −0.3 and −1.7, and r²SCAN −0.6 and −2.5. All were low for oxides with empty d shells, and TASK averaged −0.7 in oxides and fluorides. VASP gives the levels, and our own scripts find the band edges. Any check in GPAW calls Libxc through a wrapper of our own for LAK and HLE17, and makes some of its PAW files afresh."}, "values": {"band_gap_in_LAK_in_eV": 0.63, "excess_of_the_least_direct_gap_over_the_band_gap_in_LAK_in_eV": 0.06}, "structure": {"cell": {"a": 4.628, "c": 14.55}, "sites": [["V", "6b", 0, 0, 0], ["B", "6a", 0, 0, 0.25], ["O", "18e", 0.2976, 0, 0.25]], "relaxed_in": "r²SCAN+U (U = 1 eV on V)", "starting_structure": "a measured one from the Crystallography Open Database"}, "notes_on_the_results": {"notes": ["Band gap in LAK, by VASP, on the structure and in the magnetic order that r²SCAN+U gave: 0.63 eV, indirect, from a point near k = (0, 0.26, 0.63) to Γ. Both edges belong to the majority spin. The least direct gap within one spin is 0.69 eV, at Γ. It has no U, but was started by a run in r²SCAN with one, in the ground state's filling of the d orbitals, and kept that filling. Here k is in the reciprocal axes of the conventional cell.", "Band gap in r²SCAN+U itself, by our DFT code in the ground state: 1.13 eV, indirect, from a point near k = (0, 0.28, 0.75) to Γ.", "Moments within atomic spheres in LAK: V 1.61 μB (r²SCAN+U has 1.61)."]}, "run_times": {"this_calculation": ["VASP, LAK ground state and band-edge search, including its r²SCAN+U start (10 atoms, 100 k-points, spin-polarised): 4.7 min on 16 vCPUs (AMD EPYC)."]}}